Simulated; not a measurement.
{"formula": "MnC6H2O4N2·2H2O", "space_group": "P-1", "property": "dielectric response", "method": {"name": "r²SCAN+rVV10 finite displacements for the vibrations and the Born charges, by forces and Berry phases, and HSE06 perturbation theory for the electronic permittivity, at 0 K, in its magnetic order", "program": "dft", "known_error": "In our tests of this method on magnetic insulators in which HSE06 gave a value, most of them with a U, the electronic permittivity was typically 5% from the measured one (12 crystals, whose mean errors reached 10%), and the static one typically 7% (15, many measured at room temperature, whose mean errors reached 21%), but no tested crystal was molecular or hydrogen-bonded or was made of layers or chains."}, "notes": ["Perturbation theory here doesn't take r²SCAN with spin, so the electronic permittivity is HSE06's, on the same structure.", "Harmonic stretches of bonds to H lie several per cent above the real ones.", "Any group that turns in the real crystal, and would add to the static permittivity, is held here in one orientation.", "The indices and the reflectance, at normal incidence, hold well below the gap and above the vibrations, and the polarisability is by Clausius and Mossotti's relation. A single permittivity is a mean over directions, and the single index and the reflectance follow from the mean electronic permittivity. The principal indices are listed lowest first, and the birefringence is their spread.", "Tensors have x along a and y in the plane of a and b, and a Born tensor is that of the atom at its site's listed position, with a row for each direction of the field. An element's sites are numbered in the structure's order.", "The listed frequencies are harmonic, at Γ and transverse, with each degenerate set given once. Stability away from Γ wasn't calculated.", "The remaining notes are on the crystal's structure and ground state.", "Without a U, the gap in r²SCAN+rVV10 of a compound with moments on an open d shell can be several times too narrow.", "r²SCAN+rVV10 can choose the wrong magnetic order, or give one to a crystal that really has none."], "caution": "Some of these results are doubtful; see the notes after them.", "values": {"static_permittivity": 4.77, "electronic_permittivity": 2.85, "ionic_permittivity": 1.93, "refractive_index": 1.69, "principal_refractive_indices": [1.469, 1.728, 1.842], "birefringence": 0.373, "reflectance_below_the_gap": 0.065, "electronic_polarisability_Å3_per_formula_unit": 17.9, "static_permittivity_tensor": [[5.14, -0.67, -0.44], [-0.67, 4.37, 0.02], [-0.44, 0.02, 4.81]], "electronic_permittivity_tensor": [[2.92, -0.46, -0.36], [-0.46, 2.61, -0.14], [-0.36, -0.14, 3.01]], "born_charges_e": [{"site": "Mn", "mean": 2.33, "tensor": [[1.95, 0.09, 0.14], [0.04, 2.49, -0.24], [0.5, -0.59, 2.55]]}, {"site": "C1", "mean": 0.01, "tensor": [[-0.06, 0.48, -0.24], [0.14, -0.06, 0.37], [0.36, -0.24, 0.16]]}, {"site": "C2", "mean": 0.0, "tensor": [[-0.08, -0.07, 0.56], [0.16, 0.26, -0.39], [0.11, 0.09, -0.18]]}, {"site": "C3", "mean": 1.8, "tensor": [[1.62, -0.82, -0.34], [-0.84, 1.46, -0.8], [-0.46, -0.55, 2.33]]}, {"site": "O1", "mean": -1.52, "tensor": [[-1.27, 0.33, 0.33], [0.21, -1.13, 0.67], [0.4, 0.51, -2.15]]}, {"site": "O2", "mean": -1.39, "tensor": [[-1.55, 0.75, 0.12], [0.93, -1.52, 0.07], [0, 0.19, -1.1]]}, {"site": "O3", "mean": -1.37, "tensor": [[-1.6, 0.16, 0.27], [0.15, -1.21, -0.27], [0.21, -0.2, -1.28]]}, {"site": "N", "mean": -0.36, "tensor": [[-0.19, -0.23, 0.05], [-0.14, -0.27, 0.09], [-0.17, 0.23, -0.63]]}, {"site": "H1", "mean": 0.22, "tensor": [[0.22, -0.05, 0.07], [-0.04, 0.2, -0.05], [0.09, -0.09, 0.23]]}, {"site": "H2", "mean": 0.68, "tensor": [[1.04, 0.02, -0.5], [0.01, 0.23, -0.01], [-0.51, 0.01, 0.77]]}, {"site": "H3", "mean": 0.77, "tensor": [[0.91, -0.6, -0.41], [-0.6, 0.82, 0.43], [-0.27, 0.35, 0.58]]}], "infrared_active_frequencies_cm-1": [86, 139, 146, 156, 167, 244, 275, 286, 352, 396, 460, 529, 536, 699, 737, 769, 827, 933, 965, 1068, 1218, 1274, 1335, 1393, 1500, 1509, 1666, 3178, 3202, 3380], "permittivity_that_each_adds": [0.09, 0.15, 0.17, 0.14, 0.19, 0.15, 0.15, 0.22, 0.1, 0.0, 0.02, 0.04, 0.02, 0.1, 0.08, 0.01, 0.08, 0.0, 0.0, 0.01, 0.0, 0.01, 0.04, 0.03, 0.0, 0.01, 0.06, 0.01, 0.03, 0.04], "other_optical_frequencies_cm-1": [115, 137, 147, 178, 182, 220, 278, 289, 335, 399, 578, 679, 702, 716, 719, 793, 841, 892, 924, 989, 1178, 1316, 1400, 1548, 1564, 1608, 1652, 3177, 3205, 3372], "highest_polar_longitudinal_frequency_cm-1": 3443}, "structure": {"cell": {"a": 4.892, "b": 6.432, "c": 7.274, "alpha": 101.4, "beta": 102.89, "gamma": 111.92}, "sites": [["Mn", "1a", 0, 0, 0], ["C", "2i", 0.0946, 0.8747, 0.3823], ["C", "2i", 0.1034, 0.8559, 0.5707], ["C", "2i", 0.216, 0.7414, 0.2531], ["O", "2i", 0.194, 0.7683, 0.0827], ["O", "2i", 0.3339, 0.6225, 0.3245], ["O", "2i", 0.455, 0.2949, 0.1326], ["N", "2i", 0.01, 0.9823, 0.6878], ["H", "2i", 0.193, 0.7423, 0.6275], ["H", "2i", 0.4025, 0.6819, 0.9457], ["H", "2i", 0.4419, 0.4411, 0.1945]], "relaxed_in": "r²SCAN+rVV10", "starting_structure": "a measured one from the Crystallography Open Database"}, "ground_state": {"method": "r²SCAN+rVV10", "program": "dft", "energy_above_hull_meV_per_atom": 161, "magnetic_order": "antiferromagnetic"}, "notes_on_the_results": {"notes": ["Of the 1.93 that the ions add to the mean permittivity, 0.22 comes from the vibration at 286 cm⁻¹ (kinetic energy 61% O and 22% Mn), 0.19 from that at 167 cm⁻¹ (74% O and 11% C) and 0.17 from that at 146 cm⁻¹ (57% O, 18% C and 15% Mn). The lowest vibration that adds 0.1 or more is at 139 cm⁻¹ (54% Mn, 25% O and 13% C), and adds 0.15. The polar vibrations' mean frequency, weighted by what each adds and taken over inverse squares, is 223 cm⁻¹. That leaves out those under 139 cm⁻¹, which together add only 0.09.", "The lowest optical vibration's kinetic energy is 42% O, 31% Mn and 18% C, and the highest one's 93% H.", "Where the gap without exact exchange is narrow or closed, as it is here, HSE06's electronic permittivity can be far off.", "The structure's symmetry forbids piezoelectricity.", "For comparison, the crystal was relaxed again and calculated wholly in PBEsol, with a U of 3.9 eV on Mn, without dispersion forces. Its volume there is 11.2% larger. Its gap on the k-mesh is then 1.38 eV. That gives a mean electronic permittivity of 2.81 and a static one of 4.54, with the lowest vibration at 83 cm⁻¹. That relaxation, and any run in PBEsol with phonons or Berry phases, count in this record's times, but not in its values.", "The remaining notes are on the crystal's structure and ground state.", "Its volume ends 7% smaller than in the measured structure from which it began. The calculation leaves out thermal and zero-point expansion."]}, "run_times": {"this_property": ["r²SCAN+rVV10 finite-difference Γ-point phonons with their ground state (42 atoms, 100 k-points, spin-polarised): 24 min on 16 vCPUs (AMD EPYC).", "r²SCAN+rVV10 single point with Berry-phase polarisation, 64 runs (42 atoms, 120 k-points, spin-polarised): 14 s to 2.8 min each on 16 vCPUs, summing to 1.7 h.", "HSE06 single point (42 atoms, 24 k-points, spin-polarised): 89 s on 16 vCPUs (Intel Xeon).", "HSE06 DFPT permittivity and Born charges with their ground state (42 atoms, 24 k-points, further k-points of its own for the field's response, spin-polarised): 12 min on 32 vCPUs (Intel Xeon).", "PBEsol+U single point (42 atoms, 30 k-points, spin-polarised): 19 s on 16 vCPUs (Intel Xeon).", "PBEsol+U relaxation, 3 runs (42 atoms, spin-polarised): from 22 s (100 k-points, 2 steps) to 34 s (30 k-points, 14 steps) on 16 vCPUs, summing to 81 s.", "PBEsol+U single point with band energies, 3 runs (42 atoms, 100 k-points, spin-polarised): from 18 s (bands at 30 k-points) to 85 s (bands at 117 k-points) on 16 vCPUs, summing to 2.3 min.", "PBEsol+U DFPT Γ-point phonons, permittivity and Born charges with their ground state (42 atoms, 60 k-points, further k-points of its own for the field's response, spin-polarised): 6.1 min on 16 vCPUs (Intel Xeon).", "Together these used 43 vCPU-hours."]}}